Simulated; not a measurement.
{"formula": "K4SrU3O12", "space_group": "Im-3m", "property": "phonon spectrum", "method": {"name": "harmonic phonons by finite displacements in r²SCAN", "program": "Our DFT code for the forces and phonopy 4.13 for the interpolation, with our own scripts for the force constants and sums", "known_error": "In our tests of r²SCAN, 11 of 136 crystals with a measured structure had an imaginary mode, and in 7 crystals whose lowest mode was at 20i to 73i cm⁻¹, VASP's lay within 9 cm⁻¹ of it."}, "notes": ["The force constants are from frozen waves at 3 distinct wavevectors, on a superlattice that is at least 15 Å across.", "The LO–TO splitting is from Born charges and ε∞ found by perturbation theory in our DFT code with r²SCAN.", "The zone's boundary is listed only where a wave doubles the cell.", "The dispersion's lines are in the reciprocal axes of the conventional cell, and run from Γ up to the wave that doubles the primitive cell. A point with * is interpolated, which is least sure for the lowest branches, and can make a real mode imaginary. At ζ = 0 the longitudinal modes have their shift for that direction.", "A negative frequency is an imaginary one.", "The vibrations are calculated without spin–orbit coupling, which can shift them with such heavy atoms.", "The remaining notes are on the crystal's structure and ground state.", "Where empty 5f levels set the gap, that in r²SCAN can be far narrower than a hybrid functional's, and we haven't tested it against measurement.", "With spin–orbit coupling a gap in r²SCAN is usually too narrow, so it needn't be nearer the real one than the gap without."], "caution": "Some of these results are doubtful; see the notes after them.", "structure": {"cell": {"a": 8.702}, "sites": [["K", "8c", 0.25, 0.25, 0.25], ["Sr", "2a", 0, 0, 0], ["U", "6b", 0, 0.5, 0.5], ["O", "12d", 0.25, 0, 0.5], ["O", "12e", 0.2785, 0, 0]], "relaxed_in": "r²SCAN", "starting_structure": "a measured one from the Crystallography Open Database"}, "values": {"has_imaginary_modes": true, "most_imaginary_frequency_cm-1": -55, "most_imaginary_at": "H", "highest_frequency_cm-1": 815, "optical_frequencies_at_gamma_cm-1": [-52, -52, -52, 83, 83, 83, 92, 97, 97, 99, 99, 99, 101, 101, 101, 103, 103, 103, 155, 155, 155, 160, 160, 160, 183, 183, 183, 205, 205, 205, 223, 233, 233, 233, 250, 250, 250, 266, 266, 266, 289, 289, 289, 330, 330, 330, 427, 427, 427, 489, 489, 681, 681, 681, 763, 786, 786], "frequencies_at_zone_boundary_cm-1": {"H": [-55, -55, -55, 57, 57, 57, 75, 75, 75, 92, 92, 92, 97, 97, 97, 105, 105, 105, 108, 121, 121, 157, 157, 157, 159, 159, 159, 184, 184, 184, 215, 215, 215, 235, 235, 235, 240, 240, 240, 253, 253, 253, 314, 314, 314, 316, 316, 316, 425, 425, 427, 427, 427, 659, 688, 688, 688, 754, 754, 808], "N": [48, 51, 72, 78, 79, 83, 86, 92, 93, 93, 95, 99, 101, 101, 102, 102, 102, 104, 107, 108, 110, 118, 120, 139, 139, 143, 170, 172, 174, 184, 188, 212, 222, 230, 235, 241, 245, 245, 248, 261, 280, 281, 284, 299, 307, 313, 319, 322, 322, 353, 427, 479, 502, 525, 678, 684, 760, 776, 786, 800]}, "dispersion_cm-1": {"(ζ, 0, 0)": {"ζ = 0": [-52, -52, -52, 0, 0, 0, 83, 83, 85, 92, 97, 97, 99, 99, 99, 101, 101, 101, 103, 103, 116, 155, 155, 155, 160, 160, 160, 183, 183, 185, 205, 205, 205, 223, 233, 233, 250, 250, 250, 254, 266, 266, 282, 289, 289, 289, 330, 330, 330, 427, 427, 489, 489, 558, 681, 681, 763, 771, 786, 786], "ζ = 1/2*": [-53, 38, 38, 64, 64, 88, 88, 93, 95, 96, 96, 97, 97, 98, 98, 99, 102, 102, 102, 103, 103, 125, 129, 134, 160, 164, 164, 172, 185, 185, 209, 212, 212, 232, 232, 240, 244, 244, 248, 251, 268, 268, 299, 302, 302, 305, 322, 323, 323, 427, 427, 456, 481, 565, 684, 684, 753, 768, 773, 799], "ζ = 1": [-55, -55, -55, 57, 57, 57, 75, 75, 75, 92, 92, 92, 97, 97, 97, 105, 105, 105, 108, 121, 121, 157, 157, 157, 159, 159, 159, 184, 184, 184, 215, 215, 215, 235, 235, 235, 240, 240, 240, 253, 253, 253, 314, 314, 314, 316, 316, 316, 425, 425, 427, 427, 427, 659, 688, 688, 688, 754, 754, 808]}, "(ζ, ζ, 0)": {"ζ = 0": [-52, -52, -52, 0, 0, 0, 83, 83, 85, 92, 97, 97, 99, 99, 99, 101, 101, 101, 103, 103, 116, 155, 155, 155, 160, 160, 160, 183, 183, 185, 205, 205, 205, 223, 233, 233, 250, 250, 250, 254, 266, 266, 282, 289, 289, 289, 330, 330, 330, 427, 427, 489, 489, 558, 681, 681, 763, 771, 786, 786], "ζ = 1/4*": [-19, -15, 30, 40, 50, 67, 84, 90, 93, 97, 98, 98, 98, 100, 100, 101, 102, 107, 109, 110, 115, 124, 129, 141, 146, 158, 169, 176, 183, 186, 197, 209, 217, 228, 233, 239, 248, 248, 250, 253, 269, 275, 284, 291, 294, 295, 325, 325, 326, 404, 427, 484, 496, 541, 680, 682, 758, 782, 786, 788], "ζ = 1/2": [48, 51, 72, 78, 79, 83, 86, 92, 93, 93, 95, 99, 101, 101, 102, 102, 102, 104, 107, 108, 110, 118, 120, 139, 139, 143, 170, 172, 174, 184, 188, 212, 222, 230, 235, 241, 245, 245, 248, 261, 280, 281, 284, 299, 307, 313, 319, 322, 322, 353, 427, 479, 502, 525, 678, 684, 760, 776, 786, 800]}, "(ζ, ζ, ζ)": {"ζ = 0": [-52, -52, -52, 0, 0, 0, 83, 83, 85, 92, 97, 97, 99, 99, 99, 101, 101, 101, 103, 103, 116, 155, 155, 155, 160, 160, 160, 183, 183, 185, 205, 205, 205, 223, 233, 233, 250, 250, 250, 254, 266, 266, 282, 289, 289, 289, 330, 330, 330, 427, 427, 489, 489, 558, 681, 681, 763, 771, 786, 786], "ζ = 1/2*": [73, 73, 73, 86, 86, 88, 88, 88, 92, 92, 92, 100, 101, 101, 101, 102, 102, 102, 107, 107, 131, 131, 131, 137, 148, 148, 148, 161, 172, 172, 172, 209, 209, 230, 230, 230, 258, 258, 258, 281, 281, 286, 286, 286, 312, 313, 313, 313, 352, 352, 352, 501, 501, 501, 678, 678, 777, 777, 777, 815], "ζ = 1": [-55, -55, -55, 57, 57, 57, 75, 75, 75, 92, 92, 92, 97, 97, 97, 105, 105, 105, 108, 121, 121, 157, 157, 157, 159, 159, 159, 184, 184, 184, 215, 215, 215, 235, 235, 235, 240, 240, 240, 253, 253, 253, 314, 314, 314, 316, 316, 316, 425, 425, 427, 427, 427, 659, 688, 688, 688, 754, 754, 808]}}, "density_of_states": {"bin_width_cm-1": 50, "percent_of_modes": [2, 19, 19, 10, 13, 9, 8, 2, 2, 3, 1, 1, 0, 3, 0, 5, 1], "percent_imaginary": 1.2}, "mean_frequency_cm-1": null, "zero_point_energy_meV_per_atom": null, "vibrational_entropy_J_per_K_mol_atoms": null, "isochoric_heat_capacity_J_per_K_mol_atoms": null}, "ground_state": {"method": "r²SCAN", "program": "our DFT code", "energy_above_hull_meV_per_atom": 0, "magnetic_order": "none"}, "notes_on_the_results": {"notes": ["There are imaginary modes at 2 of the 3 wavevectors that were calculated. The lowest calculated mode is 55i cm⁻¹ at H. It has 100% of its kinetic energy on O. O moves furthest. So the crystal would distort at 0 K, unless zero-point motion prevents it. Heat can make such a structure stable, which harmonic phonons can't show.", "The optical frequencies at Γ are without the shift of the longitudinal modes, which takes none above the highest.", "The sums over the modes don't count as values, since they need every mode to be real. With every imaginary mode, which is 1.3% of all, taken as a real one of the same size, the sums over the zone give a mean frequency of 251 cm⁻¹, a zero-point energy of 46.7 meV per atom, and at 298 K an entropy of 29.5 and a heat capacity of 21.4 J/(K·mol of atoms). The lowest gap in the spectrum runs from 659 to 678 cm⁻¹."]}, "run_times": {"this_property": ["Our DFT code, r²SCAN single point (20 atoms, 4×4×4 k-mesh): 14 s on 4 vCPUs (AMD EPYC).", "Our DFT code, r²SCAN single point, 19 runs: from 12 s (20 atoms, 4×4×4 k-mesh) to 35 s (40 atoms, 32 k-points) on 16 vCPUs (AMD EPYC), summing to 7.9 min.", "Our DFT code, r²SCAN DFPT permittivity and Born charges with their ground state (20 atoms, 4×4×4 k-mesh, 4×4×4 k-mesh for the field's response in a reduced basis): 82 s on 16 vCPUs (AMD EPYC).", "phonopy, phonon spectrum and thermal properties from given force constants (20 atoms): 3 s on 4 vCPUs (AMD EPYC).", "phonopy, phonon density of states from given force constants (20 atoms): 2 s on 4 vCPUs (AMD EPYC).", "phonopy, phonon dispersion from given force constants (20 atoms): 2 s on 4 vCPUs (AMD EPYC).", "Together these used 2.5 vCPU-hours."]}}